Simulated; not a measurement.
{"formula": "SO3", "space_group": "P2_1/c", "property": "vacancy", "of": {"defect": "O vacancy", "site": ["O", "4e", 0.2868, 0.196, 0.4403], "charge": 0}, "method": {"name": "r²SCAN+rVV10 supercell, relaxed in a fixed cell", "program": "dft", "known_error": "In 25 pure metals the vacancy's energy was 0.3 eV from the measured one on average and up to 1.1 eV off, and O's in twelve oxides 0.8 eV and up to 1.9; no alloy or metallic compound was checked, and of magnetic compounds only two oxides, whose O vacancies were 0.3 and 0.9 eV too high."}, "notes": ["It is in a supercell of 96 atoms that repeats every 10.1 Å.", "In the compound the chemical potential of O is at most its element's, and wherever it is lower, the vacancy costs less by as much.", "Only the neutral defect was calculated, though in a crystal with a gap a charged one may cost less.", "An element's sites are numbered in the order in which the structure lists them.", "The remaining notes are on the crystal's structure and ground state.", "The gap in r²SCAN+rVV10 is typically 20 to 30% too narrow, by our tests."], "structure": {"cell": {"a": 6.062, "b": 4.03, "c": 8.849, "beta": 109.94}, "sites": [["S", "4e", 0.1807, 0.0239, 0.295], ["O", "4e", 0.0029, 0.2269, 0.6645], ["O", "4e", 0.2868, 0.196, 0.4403], ["O", "4e", 0.2977, 0.6473, 0.7059]], "relaxed_in": "r²SCAN+rVV10", "starting_structure": "a measured one from the Crystallography Open Database"}, "values": {"formation_energy_with_its_atom_put_in_its_element_eV": 1.77, "the_same_with_no_atom_moved_eV": 1.99, "element_as": "O₂ molecules", "change_of_net_moment_muB": 0.0}, "ground_state": {"method": "r²SCAN+rVV10", "program": "dft", "energy_above_hull_meV_per_atom": 0, "magnetic_order": "none"}, "notes_on_the_results": {"notes": ["Of the sites that DFT relaxed, the cheapest is O2.", "Relaxing moves the nearest atom, S, by 0.08 Å inwards.", "The crystal's gap in r²SCAN+rVV10 is 6.12 eV, and the vacancy leaves 2.0 empty states in it, about 5.8 eV above the valence band. Its filled levels lie up to about 0.3 eV above the valence band, so any electrons that it frees lie there or lower.", "A learned potential (PET-OMat) gave DFT its first guesses, and found no other low minimum by pushing the atoms around this vacancy. Also relaxed: O3, 0.02 eV higher (its largest move is S's 0.15 Å); O1, 0.54 eV higher (its largest move is O's 0.81 Å and its shortest new contact is S–S at 2.26 Å).", "The remaining notes are on the crystal's structure and ground state.", "Its volume ends 8% smaller than in the measured structure from which it began. The calculation leaves out thermal and zero-point expansion."]}, "run_times": {"this_property": ["The learned potential PET-OMat, relaxations of a supercell with a vacancy (95 atoms, 3 defect positions): 3.2 min on 16 vCPUs (Intel Xeon).", "r²SCAN+rVV10 relaxation in a fixed cell, 5 runs (8 k-points): from 46 s (96 atoms, 6 steps) to 71 s (95 atoms, 13 steps) on 16 vCPUs (AMD EPYC), summing to 4.6 min.", "r²SCAN+rVV10 single point, 13 runs (95 atoms): from 22 s (8 k-points) to 48 s (8 k-points, spin-polarised) on 16 vCPUs (AMD EPYC), summing to 7.8 min.", "r²SCAN+rVV10 single point, 2 runs (16 atoms): 9 s (48 k-points) and 11 s (108 k-points) on 4 vCPUs (AMD EPYC).", "Together these used 4.2 vCPU-hours.", "Its runs, timed or not, include those on the perfect crystal, but not any shared ones behind its element's energy."]}}